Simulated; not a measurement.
{"property": "adsorption energy", "adsorbate": "TiI4", "adsorbate_name": "titanium tetraiodide", "adsorbate_formula": "I4Ti", "surface": "bare cubic TaN(100), distorted", "series": ["Adsorption of compounds of Ti on bare cubic TaN(100), distorted, changing the ligands", "Adsorption of the compounds MI4 on bare cubic TaN(100), distorted, changing the central atom M"], "definition": "The energy of the slab with one adsorbate, less those of the relaxed clean slab and the free adsorbate, so that a negative one means binding. It has no zero-point, thermal or spin–orbit term.", "method": "Plane-wave PAW DFT, with a dipole correction and Gaussian smearing of 0.2 eV, extrapolated to none. r²SCAN+rVV10 relaxed the slabs at a cutoff of 570 eV with a Γ-centred 3×3 mesh. rev-vdW-DF2 and vdW-DF2 each relaxed the lowest structure and its references again, with no search of its own (so a looser form may be lower in it) and with the slab scaled to its own lattice, at 510 eV (570 for vdW-DF2). The free adsorbate is in a box, at Γ with 0.01 eV of smearing. The DFT code's cutoffs are the middle of a smooth edge, and its single points have its search for lower electronic states. The slab's runs have no spin, and that with the adsorbate was tested for a magnetic state.", "slab": "The slab was cut from the bulk crystal, with 3 atomic layers. The lowest is held at the bulk's places. The best arrangements from annealing with the learned potential PET-MAD-S were at most 0.01 eV lower in DFT. Its cell has 48 Ta and 48 N, and one adsorbate on one side, which is 0.65 per nm².", "search": "The learned potential PET-MAD with D3 and another learned potential proposed poses from 208 starts and 48 further moves. DFT took a few steps in 7 trials, and went on to relax 3. The search was for the whole molecule, and didn't look for its reactions, whose products may lie much lower. Starts were put in contact, so a barrier may lie between the gas and a structure here.", "known_errors": "Against 5 measured energies of small molecules on RuO₂, IrO₂ and TiN, r²SCAN+rVV10 failed our check. It missed them by 0.47 eV on average (41% of their mean), mostly binding too strongly. The other methods' errors in the energies were 31% in rev-vdW-DF2, 17% in vdW-DF2 and 36% in RPBE. None of those adsorbates had I or Ti. Against the RPA on its own structures, on Cu, Ru, Mo and TiN, r²SCAN+rVV10 bound molecules more strongly by 0.42 eV on average (44%, in 38 cases), and atoms and radicals by 0.45 eV (12%, in 17). rev-vdW-DF2 did so by 21% and 13%. In 70 random cases, two searches that were at least as thorough as this one differed by over 0.05 eV in five (by up to 1.2 eV, or about 50%), and in a sixth only one of them found a minimum with the molecule whole. So a lower structure is missed in a few per cent or more. In 25 cases, 1.3 to 2 times the area moved the energy by 0.02 eV on average (1%), and 0.19 at most. On ten metallic faces two more held layers moved CO's and O's energies by 0.06 eV on average (2%), and by 0.13 at most. ", "notes": ["Real cubic TaN has vacancies. This perfect, thin slab distorts, which lifts one top N in four and lowers the energy by about 0.17 eV for each top Ta. That pattern is this cell's, not a measured one, and an adsorbate can change it.", "The energies here count from a higher, metastable form."], "doubts": ["Some of these results are doubtful; see the notes after them."], "adsorption_energy_eV": {"r²SCAN+rVV10": -5.43, "rev-vdW-DF2": -4.8, "vdW-DF2": -3.59}, "agreement": "The 3 functionals agree on the sign. They span 1.84 eV, or 34% of r²SCAN+rVV10's value.", "log10_of_the_desorption_rate_per_s": {"about": "Only an estimate, which takes the binding energy for the barrier. Its prefactor of 1e16 per second is assumed, and could be off by two or three powers of ten. Each 0.1 eV of error in the energy is about another, and r²SCAN+rVV10 mostly binds too strongly, so the true rate is probably higher, and may lie outside the range. A reaction may come first.", "150 °C": {"r²SCAN+rVV10": -49, "range_over_the_functionals": [-49, -27]}, "300 °C": {"r²SCAN+rVV10": -32, "range_over_the_functionals": [-32, -16]}}, "in_r²SCAN+rVV10": {"geometry": {"about": "A bond here is a distance within 0.4 Å of the sum of two covalent radii, or 0.3 Å with H.", "binding": "Its Ti is bonded to 1 N and 2 Ta of the surface; 4 of its I are each bonded to 1 Ta of the surface.", "bonds_to_the_surface": {"adsorbate Ti (which had bonds to 4 I) to surface Ta (which had 5 N among its neighbours)": {"ang": [2.81, 2.81], "bond_index_ICOBI": [0.58, 0.58]}, "adsorbate Ti (which had bonds to 4 I) to surface N (which had bonds to 5 Ta)": {"ang": [2.02], "bond_index_ICOBI": [0.59]}, "adsorbate I (which had bonds to 1 Ti) to surface Ta (which had 5 N among its neighbours)": {"ang": [2.83, 2.83, 2.88, 2.88], "bond_index_ICOBI": [0.56, 0.56, 0.51, 0.51]}}, "height_of_its_lowest_Ti_over_the_outermost_N_ang": 2.07, "its_most_changed_bonds_free_and_adsorbed_ang": {"I–Ti": [[2.542, 2.868], [2.542, 2.867], [2.542, 2.782], [2.542, 2.781]]}, "largest_move_in_the_slab_but_for_H_ang": {"N": 0.63}, "shortest_distance_to_its_periodic_images_ang": 8.53}, "parts_of_the_energy_eV": {"straining_the_slab": 1.5, "straining_the_adsorbate": 3.08, "joining_the_two_in_those_shapes": -10.01}, "rVV10's_term_within_the_whole_eV": -1.06, "bader_charges_e": {"net_on_the_adsorbate's_atoms": -0.8, "at_its_closest_bonds_before_and_after": {"adsorbate Ti (which had bonds to 4 I)": [1.68, 1.42], "surface N (which had bonds to 5 Ta)": [-1.77, -1.88], "adsorbate I (which had bonds to 1 Ti)": [-0.42, -0.54], "surface Ta (which had 5 N among its neighbours)": [1.81, 1.75]}}, "dipole_of_the_free_adsorbate_debye": 0.01, "work_function_clean_and_covered_eV": [3.35, 3.94], "d_band_centre_of_the_clean_site_from_the_fermi_level_eV": {"Ta": 0.54}, "vibrations": {"about": "Harmonic and unscaled. The slab is fixed but for atoms bonded to the adsorbate (unless 6.5 or more times as heavy as their partner), so some modes are partly the slab's. The zero-point change is with all of it fixed. The adsorbed list has only modes with over 12% of their kinetic energy on the adsorbate, so it may lack the Ti–N stretching against the surface, in which mostly the slab's lighter atom moves. Modes against the surface are rough, and those under 100 cm⁻¹ aren't listed.", "free_per_cm": [330, 329, 329, 162], "adsorbed_per_cm": [239, 229, 226, 162, 158, 152, 149, 110, 104, 104], "change_of_zero_point_energy_on_adsorption_eV": 0.02}, "other_relaxed_structures": [{"binding": "Its Ti is bonded to 1 N of the surface; 4 of its I are each bonded to 1 Ta of the surface.", "closest_bonds": ["adsorbate Ti (which had bonds to 4 I) to surface N (which had bonds to 5 Ta), 1.89 Å", "adsorbate I (which had bonds to 1 Ti) to surface Ta (which had 5 N among its neighbours), 2.84 Å"], "energy_from_the_same_zero_eV": -5.37}, {"binding": "It is split into I3Ti (bonded to the surface's N and Ta) and I (bonded to the surface's Ta). Within the adsorbate 1 I–Ti bond opened.", "energy_from_the_same_zero_eV": -4.45}], "structure": {"about": "In Å, from the slab's nearest atom, with z along the outward normal.", "cell_ang": [[12.409, 0.0, 0.0], [0.0, 12.409, 0.0], [0.0, 0.0, 26.0]], "adsorbate": ["Ti 0.34 0.00 1.99", "I -1.66 -1.92 2.72", "I 2.22 -1.90 2.77", "I -1.66 1.92 2.72", "I 2.22 1.90 2.76"], "nearest_atoms_of_the_slab": ["N 0.00 0.00 0.00", "Ta 1.73 1.45 0.02", "Ta 1.73 -1.45 0.02", "Ta -1.43 -1.70 -0.14", "Ta -1.43 1.70 -0.14", "N -2.96 3.20 -0.03", "N -2.96 -3.20 -0.03", "N 3.32 3.14 -0.10", "N 3.32 -3.14 -0.10", "N 0.23 -3.13 0.05", "N 0.23 3.13 0.05", "N 3.41 0.00 -0.09", "N -2.98 0.00 -0.08"]}}, "as_the_other_functionals_relaxed_it": {"rev-vdW-DF2": {"lattice_longer_by_percent": 0.4, "binding": "Its Ti is bonded to 1 N of the surface; 4 of its I are each bonded to 1 Ta of the surface.", "bond_from_its_Ti_to_N_ang": 1.98}, "vdW-DF2": {"lattice_longer_by_percent": 2.9, "binding": "Its Ti is bonded to 1 N of the surface; 4 of its I are each bonded to 1 Ta of the surface. Within the slab 1 Ta–N bond opened and 1 Ta–N bond formed.", "bond_from_its_Ti_to_N_ang": 1.92}}, "orbital_levels_from_the_vacuum_eV": {"about": "An empty level within 1.2 eV of the vacuum is left out.", "r²SCAN+rVV10": {"free_adsorbate": {"highest_filled": -7.0, "lowest_empty": -4.37}}}, "notes_on_the_results": {"doubts": ["An atom of the slab more than 5 Å from the adsorbate moved by 0.6 Å, so the value may depend on the size of the cell."]}, "runs_below": "They are those on the slab with its adsorbate, and any that ran out of memory. The references' had like inputs, and are left out with their warnings. The first steps were stopped after six on purpose, which the DFT code can call a failure.", "run_times": ["run in the DFT code that needed more memory, 13 runs: 126 to 466 s each on 8 vCPUs (AMD EPYC, Intel Xeon).", "relaxations with a learned potential, and not DFT (101 atoms): 39 s on one shared H100.", "search for poses with the learned potential PET-MAD-S 1.6.0 and D3 (101 atoms): 848 s on 16 vCPUs (AMD EPYC).", "r²SCAN+rVV10 first steps from several poses in the DFT code, 2 runs (101 atoms): 1,397 to 3,319 s each on 16 vCPUs (AMD EPYC, Intel Xeon).", "r²SCAN+rVV10 relaxation, 3 runs (101 atoms): 976 to 2,128 s each on 16 vCPUs (AMD EPYC, Intel Xeon).", "r²SCAN+rVV10 forces at displaced structures, for vibrations, in the DFT code (101 atoms): 9,783 s on 16 vCPUs (AMD EPYC).", "r²SCAN+rVV10 single point (101 atoms): 6,254 s on 32 vCPUs (Intel Xeon).", "r²SCAN+rVV10 single point, 2 runs (101 atoms): 472 to 544 s each on 16 vCPUs (AMD EPYC).", "rev-vdW-DF2 relaxation (101 atoms): 387 s on 16 vCPUs (AMD EPYC).", "rev-vdW-DF2 single point (101 atoms): 130 s on 16 vCPUs (AMD EPYC).", "vdW-DF2 relaxation (101 atoms): 2,480 s on 16 vCPUs (Intel Xeon).", "vdW-DF2 single point (101 atoms): 306 s on 16 vCPUs (Intel Xeon)."]}